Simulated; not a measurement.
{"formula": "CsV(C2O4)2·6H2O", "space_group": "C2/m", "property": "refractive index and optical absorption", "method": {"name": "r²SCAN+U+rVV10 by independent particles, moved to HSE06's gap, without excitons, local fields, phonons or spin–orbit coupling", "program": "dft", "known_error": "We have no test on magnets, and in our tests on 54 other crystals with direct gaps over 1.2 eV, it missed the refractive index measured below the gap by 3% on average."}, "notes": ["In a magnet one shift for all transitions is crude, and those within an ion's own shell, which colour many such crystals, are missing.", "The onsets share the error of HSE06's gap. In our tests on seven magnetic oxides of Ti or V, HSE06's gap was 0.9 to 2.2 eV wider than the measured one.", "Coordinates of k are in the reciprocal axes of the conventional cell.", "The remaining notes are on the crystal's structure and ground state.", "In our tests on oxides, the gap in r²SCAN with a U missed measured ones by 0.5 eV on average, and was about as often too wide as too narrow.", "r²SCAN+U+rVV10 can choose the wrong magnetic order, or give one to a crystal that really has none."], "caution": "Some of these results are doubtful; see the notes after them.", "values": {"refractive_index_at_long_wavelengths": 1.57, "electronic_permittivity": 2.46, "refractive_index_at_589_nm": 1.58, "refractive_index_at_589_nm_by_polarisation": {"at 16° from a": 1.48, "along b": 1.55, "at 27° from c": 1.71}, "birefringence_at_long_wavelengths": 0.21, "birefringence_at_589_nm": 0.226, "abbe_number": 48, "onset_of_direct_absorption_at_1_per_μm_eV": 4.61, "onset_above_band_gap_eV": 0.82, "onset_of_direct_absorption_at_10_per_μm_eV": 4.74, "direct_absorption_at_589_nm_per_μm": 0, "efficiency_of_an_ideal_solar_cell_0.5_μm_thick_by_direct_absorption_percent": 0.0}, "structure": {"cell": {"a": 8.809, "b": 7.402, "c": 10.278, "beta": 100.51}, "sites": [["Cs", "2a", 0, 0, 0], ["V", "2d", 0, 0.5, 0.5], ["H", "4i", 0.1975, 0, 0.4758], ["H", "4i", 0.2814, 0, 0.6407], ["H", "8j", 0.0051, 0.107, 0.3427], ["H", "8j", 0.2328, 0.3931, 0.1706], ["C", "8j", 0.1314, 0.3958, 0.762], ["O", "4i", 0.0705, 0, 0.342], ["O", "4i", 0.2937, 0, 0.5447], ["O", "4i", 0.3115, 0, 0.7939], ["O", "8j", 0.073, 0.3248, 0.6499], ["O", "8j", 0.186, 0.312, 0.8631]], "relaxed_in": "r²SCAN+U+rVV10 (U = 1 eV on V)", "starting_structure": "a calculated one from the Materials Project"}, "ground_state": {"method": "r²SCAN+U+rVV10", "program": "dft", "energy_above_hull_meV_per_atom": 26, "magnetic_order": "ferromagnetic", "kind_of_order_is_decided_in_this_method": false}, "notes_on_the_results": {"notes": ["Every transition is moved up by 1.62 eV, which makes the least direct gap 3.80 eV, as in HSE06. That is also its band gap.", "The transition across r²SCAN+U+rVV10's least direct gap, at the zone-boundary point k = (0, 0, 0.5), is forbidden or nearly so: its Kane energy 2|p|²/m is under 0.01 eV. No transition at that point up to 3.0 eV higher has a mean Kane energy of 1 eV.", "Direct absorption that is under 1 per μm, but can still matter in a thick piece, begins at the least direct gap of 3.80 eV.", "Some polarisation reaches 1 per μm at 4.59 eV, but from 5.35 to 5.79 eV none does, and only at 5.93 eV do they all. The first polarisation lies at 25° from c and the last at 11° from a, 87° apart. In between, the strongest absorption falls back to 0.00 per μm, at 5.50 eV.", "Up to 11 eV, the mean ε₂, smoothed by 0.1 eV, has 6 peaks, of which the lowest in energy and the most prominent are 0.75 at 4.8 eV, 2.7 at 7.6 eV, 1.3 at 8.5 eV and 2.3 at 9.9 eV.", "A weaker band lies below the main absorption, and the onset at 1 per μm may be either's.", "The remaining notes are on the crystal's structure and ground state.", "The crystal's relaxation began in space group C2 with 32 atoms in the primitive cell, and ended within 0.03 Å of the higher symmetry of space group C2/m.", "The magnetic order is undecided, since the lowest states are too close to rank with confidence."]}, "run_times": {"this_property": ["HSE06 single point with band energies (32 atoms, 30 k-points, bands at 6 k-points, spin-polarised): 88 s on 16 vCPUs (Intel Xeon).", "r²SCAN+U+rVV10 single point with independent-particle optics (32 atoms, 120 k-points, 60-point k-mesh for the optics, 153 bands, k·p interpolation between the k-points, spin-polarised): 54 s on 16 vCPUs (AMD EPYC).", "r²SCAN+U+rVV10 single point with independent-particle optics (32 atoms, 120 k-points, 1 k-point for the optics, 48 empty bands, spin-polarised): 2.2 min on 16 vCPUs (Intel Xeon).", "Together these used 73 vCPU-minutes."]}}